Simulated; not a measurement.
{"formula": "Mg2CdSe3", "space_group": "Cc", "property": "surface energy and band edges", "of": {"face": "(3 3 -1)", "terminations": ["Mg2CdSe3, with Mg2CdSe3 at 2.12 Å beneath it as cut", "Mg2CdSe3, with Mg2CdSe3 at 2.11 Å beneath it as cut"]}, "method": {"name": "r²SCAN+rVV10 on a slab, with HSE06 for the band edges that are marked so", "program": "dft", "known_error": "In our tests on ten faces, ionisation energies were on average 0.4 eV off in HSE06 and 0.8 in r²SCAN, and up to 1.1 and 1.7 too low (MgO), and seven faces' affinities 0.3 and 0.4 eV off on average, and up to 0.9 and 1.2; the surface energy is untested."}, "notes": ["The cut breaks 5.3 Mg–Se (2.56 to 2.57 Å) and 2.6 Cd–Se (2.65 Å) bonds per nm², for the two new faces together.", "The slab's two sides differ, so its energy and stress are their means, and any pair of numbers is in the order of the terminations.", "The slab is bare and stoichiometric. A learned potential (PET-OMat) chose its cut and starting positions, from which r²SCAN+rVV10 relaxed it, with its middle held. A reconstruction may have been missed.", "The remaining notes are on the crystal's structure and ground state.", "The gap in r²SCAN+rVV10 is typically 20 to 30% too narrow, by our tests."], "values": {"mean_surface_energy_J_per_m2": 0.58, "ionisation_energy_eV": [6.41, 6.42], "electron_affinity_eV": [3.96, 3.97], "ionisation_energy_hse06_eV": [6.7, 6.71], "electron_affinity_hse06_eV": [3.82, 3.83], "mean_tensile_surface_stress_averaged_over_directions_N_per_m": 0.1, "outer_atoms_move_out_from_slab_middle_A": [{"Se": 0.16, "Mg": -0.43, "Cd": -0.49}, {"Se": 0.16, "Mg": -0.42, "Cd": -0.49}]}, "structure": {"cell": {"a": 7.327, "b": 12.691, "c": 7.33, "beta": 109.48}, "sites": [["Mg", "4a", 0, 0.0828, 0], ["Mg", "4a", 0.0017, 0.2488, 0.5], ["Cd", "4a", 0.0019, 0.415, 0.001], ["Se", "4a", 0.3707, 0.0874, 0.1184], ["Se", "4a", 0.373, 0.2552, 0.6287], ["Se", "4a", 0.385, 0.4168, 0.129]], "relaxed_in": "r²SCAN+rVV10", "starting_structure": "a calculated one from the Alexandria database", "slab": {"atoms": 96, "thickness_A": 16.9, "surface_cell": {"a": 7.33, "b": 20.73, "gamma": 90.0}}}, "ground_state": {"method": "r²SCAN+rVV10", "program": "dft", "energy_above_hull_meV_per_atom": 17, "magnetic_order": "none"}, "run_times": {"this_property": ["The learned potential PET-OMat, first guess at the structure, which DFT may not use (12 atoms): 8 s on 4 vCPUs (Intel Xeon).", "The learned potential PET-OMat, screening and relaxations of candidate slabs, 3 runs (at most 128 atoms): from 47 s (1 face) to 6.9 min (15 faces) on 16 vCPUs, summing to 8.6 min.", "r²SCAN+rVV10 relaxation in a fixed cell (24 atoms, 9 k-points, cell with vacuum, 4 steps): 52 s on 4 vCPUs (Intel Xeon 6975P-C).", "r²SCAN+rVV10 relaxation in a fixed cell, 5 runs (cell with vacuum): from 41 s (36 atoms, 9 k-points, 5 steps) to 2.1 min (96 atoms, 3 k-points, 4 steps) on 16 vCPUs (AMD EPYC), summing to 6.7 min.", "r²SCAN+rVV10 single point, 5 runs: from 14 s (12 atoms, 36 k-points) to 38 s (24 atoms, 9 k-points, cell with vacuum) on 4 vCPUs, summing to 2.2 min.", "r²SCAN+rVV10 single point, 9 runs (cell with vacuum): from 22 s (60 atoms, 2 k-points) to 86 s (96 atoms, 4 k-points) on 16 vCPUs (AMD EPYC), summing to 8.1 min.", "r²SCAN+rVV10 single point with band energies, 3 runs (cell with vacuum): from 56 s (36 atoms, 9 k-points, bands at 20 k-points) to 3.9 min (96 atoms, 4 k-points, bands at 12 k-points) on 16 vCPUs (AMD EPYC), summing to 8.4 min.", "r²SCAN+rVV10 single point with band energies, 2 runs (12 atoms, bands at 1 k-point): 16 s (3×3×3 k-mesh) and 20 s (36 k-points) on 4 vCPUs (AMD EPYC).", "HSE06 single point with band energies (12 atoms, 36 k-points, bands at 1 k-point): 47 s on 16 vCPUs (AMD EPYC).", "HSE06 single point (24 atoms, 4 k-points, cell with vacuum): 5.5 min on 16 vCPUs (AMD EPYC).", "HSE06 single point, 2 runs (60 atoms, 2 k-points, cell with vacuum): 2.4 to 2.5 min each on 16 vCPUs (AMD EPYC).", "Together these used 12 vCPU-hours.", "These runs were for 3 cuts of its faces together."]}}